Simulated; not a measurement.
{"formula": "Ge3N4", "space_group": "Fd-3m", "property": "surface energy and band edges", "of": {"face": "(1 1 1)", "terminations": ["Ge, with Ge at 0.59 Å and 4 N at 1.24 Å beneath it as cut", "Ge, with 4 N at 0.65 Å beneath it as cut"]}, "method": {"name": "r²SCAN on a slab, with HSE06 for the band edges that are marked so", "program": "dft", "known_error": "We haven't tested such a face's values against measurement."}, "notes": ["The surface stress is rough: in our test on one face of a metal, it went from 0.8 to 1.9 N/m with the mesh and the thickness.", "The cut breaks 17.1 Ge–N (1.89 to 1.99 Å) bonds per nm², for the two new faces together.", "The slab's two sides differ, so its energy and stress are their means, and any pair of numbers is in the order of the terminations.", "The slab is bare and stoichiometric. A learned potential (PET-OMat) chose its cut and starting positions, from which r²SCAN relaxed it, with its middle held. A reconstruction may have been missed.", "The remaining notes are on the crystal's structure and ground state.", "The gap in r²SCAN is typically 20 to 30% too narrow, by our tests."], "caution": "Some of these results are doubtful; see the notes after them.", "values": {"mean_surface_energy_J_per_m2": 2.66, "ionisation_energy_eV": null, "electron_affinity_eV": null, "mean_tensile_surface_stress_averaged_over_directions_N_per_m": -1.6, "outer_atoms_move_out_from_slab_middle_A": [{"Ge": 0.19}, {"Ge": -0.39}]}, "structure": {"origin_choice": 2, "cell": {"a": 8.215}, "sites": [["Ge", "8a", 0.125, 0.125, 0.125], ["Ge", "16d", 0.5, 0.5, 0.5], ["N", "32e", 0.2581, 0.2581, 0.2581]], "relaxed_in": "r²SCAN", "starting_structure": "a calculated one from the Materials Project", "slab": {"atoms": 70, "thickness_A": 23.7, "surface_cell": {"a": 5.81, "b": 5.81, "gamma": 120.0}}}, "ground_state": {"method": "r²SCAN", "program": "dft", "energy_above_hull_meV_per_atom": 108, "magnetic_order": "none"}, "notes_on_the_results": {"notes": ["Once relaxed, the slab seems to have an electric field inside, which tilts its levels from one face to the other. So its levels are unreliable, and aren't given as values.", "The slab has no gap, because its faces have states of their own or charge passes between them. Moments or a larger reconstruction could open a gap and lower the energy.", "Another cut of this face gives 2.41 J/m², as the mean of its two sides.", "Another cut of this face gives 2.59 J/m².", "The remaining notes are on the crystal's structure and ground state.", "The crystal lies 108 meV per atom above another structure of this formula, one from the Materials Project in space group P31c."]}, "run_times": {"this_property": ["The learned potential PET-OMat, first guess at the structure, which DFT may not use (14 atoms): 7 s on 4 vCPUs (AMD EPYC).", "The learned potential PET-OMat, screening and relaxations of candidate slabs, 4 runs (at most 128 atoms): from 1.7 min (1 face) to 7.1 min (8 faces) on 16 vCPUs, summing to 13 min.", "r²SCAN single point, 25 runs: from 13 s (70 atoms, 16 k-points, cell with vacuum) to 12 min (140 atoms, 60 k-points, cell with vacuum) on 16 vCPUs (AMD EPYC), summing to 48 min.", "r²SCAN single point, 13 runs: from 6 s (14 atoms, 96 k-points) to 90 s (14 atoms, 1,620 k-points) on 4 vCPUs (AMD EPYC), summing to 6.0 min.", "r²SCAN relaxation in a fixed cell, 12 runs (cell with vacuum): from 13 s (42 atoms, 9 k-points, 8 steps) to 4.1 min (140 atoms, 12 k-points, 7 steps) on 16 vCPUs (AMD EPYC), summing to 16 min.", "r²SCAN single point with band energies, 3 runs (cell with vacuum): from 1.8 min (84 atoms, 20 k-points, bands at 22 k-points) to 5.2 min (140 atoms, 15 k-points, bands at 22 k-points) on 16 vCPUs (AMD EPYC), summing to 12 min.", "r²SCAN single point with band energies (14 atoms, 4×4×4 k-mesh, bands at 1 k-point): 4 s on 4 vCPUs (AMD EPYC).", "HSE06 single point with band energies (14 atoms, 4×4×4 k-mesh, bands at 1 k-point): 9 s on 16 vCPUs (AMD EPYC 9R45).", "HSE06 single point, 4 runs (cell with vacuum): from 6.4 min (42 atoms, 16 k-points) to 68 min (84 atoms, 6 k-points) on 16 vCPUs (AMD EPYC), summing to 2.3 h.", "HSE06 single point (84 atoms, 8 k-points, cell with vacuum): 34 min on 32 vCPUs (AMD EPYC).", "Together these used 80 vCPU-hours.", "These runs were for 7 cuts of its faces together."]}}